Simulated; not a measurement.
{"formula": "Sr2CuAu4Sn3", "space_group": "P-4m2", "property": "optical response and colour of a metal", "method": {"name": "r²SCAN", "program": "dft", "known_error": "In our tests on 21 metals, its reflectance near 633 nm missed the measured one by 4 percentage points in the median, but by 19 to 28 in copper, TiN and AuAl₂, and in an earlier test by 38 in VN."}, "notes": ["The spectrum is that of independent particles, without local fields or spin–orbit coupling. The free electrons' damping isn't calculated, but taken as 0.1 eV. The transitions between bands are smeared by 0.1 eV, and their lifetimes, which would smooth peaks and dips, are left out.", "A reflectance is a flat surface's at normal incidence, and the colour is that of its mirror reflection in daylight. They and ε are means over polarisations. The film is free-standing and has that mean ε, and the sunlight is AM1.5G. The sphere is far smaller than the wavelength, and a value for a range is a mean over photon energy.", "r²SCAN puts the filled d bands of Au too high, so any transitions from them begin too low, in a true metal by some tenths of an eV.", "The lowest plasmon is taken as the first energy at which ε₁ rises through zero with an ε₂ under 2, or under 5 if that zero is sharp. The strongest peak of energy loss can lie far higher. Over 8 eV ε₁ often grazes zero, so the plasmon can be many eV wide, and another zero could have counted. Its energy hasn't been tested against measurement."], "structure": {"cell": {"a": 4.692, "c": 10.843}, "sites": [["Sr", "2g", 0, 0.5, 0.2476], ["Cu", "1a", 0, 0, 0], ["Au", "1c", 0.5, 0.5, 0.5], ["Au", "1d", 0, 0, 0.5], ["Au", "2g", 0, 0.5, 0.8814], ["Sn", "1b", 0.5, 0.5, 0], ["Sn", "2g", 0, 0.5, 0.6341]], "relaxed_in": "r²SCAN", "starting_structure": "a calculated one from the Alexandria database"}, "values": {"unscreened_plasma_energy_of_free_electrons_eV": 4.55, "least_unscreened_plasma_energy_over_polarisations_eV": 3.55, "polarisation_of_plasmon_and_onset": "across c", "lowest_plasmon_eV": 11.25, "interband_onset_eV": null, "reflectance_percent": {"450 nm": 59, "550 nm": 62, "633 nm": 57, "650 nm": 57}, "permittivity_at_633_nm": {"ε1": -2.2, "ε2": 18}, "interband_ε2": {"0.5 eV": 72, "0.75 eV": 30, "1 eV": 18, "1.25 eV": 15, "1.5 eV": 20, "2 eV": 18, "3 eV": 7.3, "5 eV": 5.9}, "plasmonic_quality_−ε1/ε2_at_633_nm": 0.12, "colour_CIELAB": {"L*": 82, "a*": -6, "b*": 2, "C*": 6}, "sunlight_absorbed_by_an_opaque_piece_percent": 39, "daylight_through_a_10_nm_film_percent": 22, "width_of_hyperbolic_range_eV": 0.0, "absorption_of_a_small_sphere_in_water_um2_per_um3": {"400 to 700 nm": 22, "700 to 1350 nm": 6.8}, "mean_interband_ε2_from_800_to_2500_nm": 25}, "ground_state": {"method": "r²SCAN", "program": "dft", "energy_above_hull_meV_per_atom": 30, "magnetic_order": "none"}, "notes_on_the_results": {"notes": ["The free electrons' plasma energy is 4.55 eV (5.0 across c and 3.6 along c). The plasmon is given for light polarised across c, where the crystal conducts best. That polarisation's ε₁ first rises through zero at 1.29 eV, but with an ε₂ of 13 that is too damped to count as a plasmon. The lowest zero that is sharp, or has little loss, is the plasmon at 11.25 eV.", "Up to 8 eV, the mean ε₂ of the transitions between bands has a local peak of 20 at 1.6 eV. For light polarised across c, the ε₂ of the transitions between bands is already over 1 at 0.3 eV, the lowest energy that is looked at, so no onset is given. A clear window, in which it stays under 1 just above the plasmon, is looked for only where the plasmon lies under 5 eV.", "At 633 nm, by axis, ε is 2.3 + 19i across c and −11 + 15i along c. Depending on the polarisation, it reflects 51% across c and 67% along c, a contrast of 16 points.", "The absorption of a small sphere of it in water has no strong, clear peak between 0.5 and 5 eV, but rises to 77 μm² per μm³ by 5 eV. The sphere's plasmon needs ε₁ near −3.5 and a small ε₂.", "From 1.29 eV to 2.21 eV, ε₁ is negative for one polarisation and positive for another, and that is the widest of several such stretches. But to count as hyperbolic it has to be larger in size than ε₂ in both, and no such range is 0.05 eV wide. Within that stretch it comes nearest at 1.44 eV, where ε is 5.1 + 18i across c and −6.4 + 22i along c."]}, "run_times": {"this_property": ["r²SCAN single point with independent-particle optics (10 atoms, 256 k-points, 128-point k-mesh for the optics, 158 bands, k·p interpolation between the k-points): 2.4 min on 4 vCPUs (AMD EPYC)."]}}